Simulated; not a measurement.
{"material": "amorphous SiO₂/largely crystalline HfO₂ with an oxide layer of 75% Yb and 25% Ba", "family": "dipole layers between amorphous silica and largely crystalline hafnia", "design": {"dopant": "Ba", "codopant": "Yb", "share": 75}, "added_cations_1e14_per_cm2": {"Ba": 1.81, "Yb": 5.44}, "method": "Learned potentials made this structure. NEP89 quenched the two films, and PET-MAD relaxed them, and then, with every mass set to 25 u, melted the middle of the stack at 5000 K, held it at 3200 K for 4.5 ps, cooled it to 1400 K in 9 ps and then to 100 K, and relaxed it. r²SCAN in VASP at 420 eV (PAW, Γ point, dipole correction) then relaxed it for up to 12 steps, towards 0.12 eV/Å. Atoms tagged 0 stayed where the potentials put them, and those tagged 2 moved as one body. A threshold shift is the vacuum step of a blank, which is the same stack with a layer of HfO₂, less this stack's. The learned potential is poor for open 4f shells, so it melted Lu in place of Yb, and only the DFT relaxation tells the two apart. There Yb is trivalent, with its 4f electrons held in the core, so their levels are left out of the gap. Our DFT code has no PAW file of Eu, Gd or Yb with 4f in the core, so VASP calculated these cells. The undoped ones are our DFT code's.", "check_against_measurements": "This method missed its check: for six elements, differences between mean shifts were 0.32 V off, where 0.25 was allowed and predicting no change gives 0.44. That supports a large change's direction, and not its size. The other quantities are unchecked. No measured shift was compared for Ba. No measured shift was compared for Yb.", "limits": "There is no silicon channel, gate metal or fixed charge, and the layer was put at the interface by hand. The potentials have no explicit long-range electrostatics. PET-MAD's energies favour large dipoles more than r²SCAN's do, so it probably exaggerates differences between layers. The slab's free faces can set its gap. The melt's height is fixed by an assumed volume for each oxide, which the added thickness mostly repeats.", "note": "This is one small glass. Its step scatters from glass to glass by 0.6 to 1.2 V, depending on the layer, so only the mean of many is a prediction. A state's shares are of its weight inside VASP's PAW spheres, and another division would give other shares.", "zero_of_the_shifts": "The blank only adds HfO₂ to HfO₂, which should shift nothing, yet its vacuum step lies 0.26 ± 0.05 V from that of the stack with no layer, for an unknown cause. So the zero of these shifts is unsure by about that much, and those from the blank were mostly more negative than the measured ones.", "threshold_shift_of_all_cells_V": {"mean": -0.688, "standard_error": 0.084, "cells": 128, "mean_from_the_stack_with_no_layer": -0.423}, "r2SCAN": {"vacuum_step_hafnia_less_silica_eV": -1.28, "slab_gap_eV": 3.419, "highest_filled_state_shares": {"O": 0.95, "Si": 0.01, "Hf": 0.0, "Ba": 0.01, "Yb": 0.03}, "lowest_empty_state_shares": {"O": 0.15, "Si": 0.0, "Hf": 0.79, "Ba": 0.0, "Yb": 0.06}, "threshold_shift_V": -0.664, "largest_force_left_eV_per_angstrom": 0.2, "dopants": {"Ba": {"effective_coordination_number": 5.36, "oxygen_bond_angstrom": 2.68, "share_of_its_oxygens_on_Si": 0.67, "share_of_its_oxygens_on_Hf": 0.33}, "Yb": {"effective_coordination_number": 4.72, "oxygen_bond_angstrom": 2.168, "share_of_its_oxygens_on_Si": 0.52, "share_of_its_oxygens_on_Hf": 0.52}}, "Si_O_Si_bridges": 40, "oxygens_on_one_Si": 16, "O_O_bonds": 0}, "structure_from_the_learned_potentials": {"cell_angstrom": [10.5, 10.5, 29.0], "elements": "O O O O O Si Si O Si Si Si Si O O O O O O Si O O O Si O Si Si O Si Si O O O O O O Si O O O O Si O O O O Si Si Si O O O Si Si Si O O O O O O O Si O O O Si O O Si Si O O Hf Hf O Hf Hf O Hf O O O O O Hf O O O O Hf O O Hf Hf Hf Hf Hf O Hf O O Hf Hf O O O O O O O O Hf O O Hf O Hf O O O O O Hf O O Hf O O O O O Hf O O O O Hf O Hf O O O Hf O O Ba Yb O Yb O O O O O Yb O O Yb Ba Yb O Yb O", "tags": "1110001010101101001111000100110001011100111010110101001111011100011100002121211222111211111221211111222121112222222222212111111221222111211212221111111111111111111", "positions_angstrom": [[7.231, 0.867, 9.322], [1.836, 7.306, 10.083], [8.319, 8.206, 14.796], [3.056, 2.138, 5.147], [9.836, 2.84, 7.44], [6.588, 8.017, 8.396], [9.835, 8.704, 11.054], [6.633, 6.939, 7.192], [2.923, 8.226, 9.259], [5.746, 5.693, 6.704], [6.07, 2.006, 13.312], [9.728, 3.36, 5.885], [8.831, 9.806, 10.44], [5.283, 0.637, 16.471], [7.892, 8.933, 8.242], [3.579, 8.828, 10.622], [4.562, 0.267, 6.314], [6.863, 2.815, 7.38], [6.209, 6.659, 11.318], [5.054, 0.354, 10.745], [6.849, 1.806, 11.822], [6.956, 5.292, 11.091], [1.737, 2.535, 5.98], [1.404, 1.349, 7.057], [3.181, 6.99, 6.56], [0.57, 6.313, 9.854], [0.522, 5.616, 8.389], [4.098, 9.515, 7.181], [8.267, 7.457, 13.364], [6.323, 7.494, 9.875], [2.936, 9.624, 8.332], [5.341, 8.984, 8.07], [10.031, 4.957, 6.01], [0.164, 1.381, 12.247], [1.696, 6.51, 6.158], [0.914, 0.736, 10.993], [4.035, 4.312, 15.049], [2.633, 4.365, 12.64], [3.284, 7.019, 8.194], [5.412, 4.876, 8.066], [5.681, 5.792, 19.337], [0.467, 1.521, 9.603], [4.69, 6.563, 11.852], [1.871, 3.975, 6.749], [7.093, 2.98, 14.083], [6.883, 3.196, 5.785], [1.163, 5.07, 12.583], [3.707, 10.306, 11.389], [3.531, 8.483, 6.058], [2.533, 0.859, 11.056], [0.426, 2.668, 5.025], [3.507, 3.536, 13.733], [5.512, 3.273, 8.18], [0.095, 1.511, 8.012], [9.851, 7.356, 10.107], [9.5, 8.241, 12.548], [0.606, 5.137, 10.99], [0.725, 9.584, 11.001], [6.562, 4.777, 5.655], [4.361, 6.235, 18.461], [7.505, 1.061, 18.225], [8.364, 10.272, 8.966], [9.449, 0.382, 7.914], [4.343, 6.039, 5.98], [8.344, 2.953, 5.177], [6.167, 1.432, 10.403], [5.559, 2.758, 9.697], [4.694, 2.816, 12.915], [0.892, 5.282, 6.85], [4.426, 1.811, 5.938], [4.299, 2.592, 7.361], [5.72, 2.302, 5.09], [7.392, 1.835, 23.545], [0.588, 2.818, 19.864], [2.139, 0.692, 23.965], [0.356, 8.366, 19.807], [3.892, 1.842, 23.545], [3.892, 9.223, 18.296], [4.362, 9.828, 15.047], [2.136, 5.946, 23.973], [0.389, 3.095, 21.966], [9.139, 8.385, 23.914], [2.03, 6.981, 19.634], [5.682, 9.502, 20.289], [3.855, 2.698, 19.837], [5.644, 0.692, 23.968], [2.255, 4.19, 20.333], [2.219, 6.127, 16.697], [5.726, 1.763, 19.916], [5.691, 0.12, 18.421], [9.101, 9.388, 20.331], [0.387, 5.621, 22.158], [3.887, 7.096, 23.542], [9.206, 1.789, 17.489], [9.14, 9.753, 22.436], [7.54, 2.69, 19.839], [7.476, 8.139, 19.871], [5.649, 4.341, 20.084], [9.117, 5.301, 18.46], [9.332, 1.819, 19.785], [9.137, 5.944, 23.975], [0.389, 1.838, 23.546], [5.641, 9.756, 22.44], [5.388, 8.359, 15.852], [5.639, 5.948, 23.972], [0.669, 1.576, 17.978], [8.547, 5.872, 13.62], [5.635, 7.003, 20.416], [7.392, 0.37, 22.147], [5.639, 3.134, 23.92], [9.14, 3.13, 23.928], [2.138, 9.759, 22.436], [2.136, 8.387, 23.908], [0.388, 8.347, 21.956], [7.39, 7.092, 23.545], [0.388, 0.374, 22.15], [9.139, 4.502, 22.453], [7.399, 3.093, 21.966], [5.636, 8.388, 23.914], [0.674, 9.17, 18.027], [3.89, 8.348, 21.956], [3.518, 3.692, 18.057], [2.327, 5.323, 18.441], [2.158, 9.472, 20.266], [0.458, 4.381, 18.44], [2.156, 0.059, 18.278], [9.351, 7.05, 19.44], [7.394, 8.342, 21.958], [3.888, 5.62, 22.159], [2.71, 0.18, 16.208], [3.893, 0.374, 22.152], [5.639, 4.508, 22.45], [2.141, 3.133, 23.92], [3.868, 1.256, 18.39], [8.167, 3.516, 17.932], [5.595, 0.615, 13.952], [0.388, 7.094, 23.542], [2.133, 1.601, 20.064], [3.828, 8.076, 19.86], [9.138, 0.687, 23.966], [6.954, 7.646, 12.438], [7.391, 5.62, 22.159], [2.136, 4.506, 22.449], [3.891, 3.095, 21.963], [8.948, 4.309, 20.33], [8.629, 3.803, 11.598], [3.786, 2.2, 16.404], [0.168, 4.108, 13.414], [0.486, 2.195, 14.137], [3.609, 9.779, 12.907], [2.563, 2.381, 14.481], [7.013, 8.925, 18.137], [6.312, 5.749, 15.84], [1.319, 6.581, 13.065], [7.239, 7.548, 16.453], [9.05, 5.984, 16.606], [9.496, 2.266, 15.626], [7.903, 4.602, 15.187], [0.58, 7.645, 15.448], [3.117, 7.627, 12.547], [7.101, 6.156, 18.632], [4.218, 6.403, 15.829], [3.234, 7.932, 14.644]]}, "structure_after_r2SCAN": {"cell_angstrom": [10.5, 10.5, 29.0], "elements": "O O O O O Si Si O Si Si Si Si O O O O O O Si O O O Si O Si Si O Si Si O O O O O O Si O O O O Si O O O O Si Si Si O O O Si Si Si O O O O O O O Si O O O Si O O Si Si O O Hf Hf O Hf Hf O Hf O O O O O Hf O O O O Hf O O Hf Hf Hf Hf Hf O Hf O O Hf Hf O O O O O O O O Hf O O Hf O Hf O O O O O Hf O O Hf O O O O O Hf O O O O Hf O Hf O O O Hf O O Ba Yb O Yb O O O O O Yb O O Yb Ba Yb O Yb O", "tags": "1110001010101101001111000100110001011100111010110101001111011100011100002121211222111211111221211111222121112222222222212111111221222111211212221111111111111111111", "positions_angstrom": [[7.278, 0.897, 9.219], [1.922, 7.3, 10.118], [8.775, 8.256, 14.629], [3.056, 2.138, 5.147], [9.836, 2.84, 7.44], [6.588, 8.017, 8.396], [10.008, 8.781, 10.887], [6.633, 6.939, 7.192], [2.961, 8.238, 9.262], [5.746, 5.693, 6.704], [6.337, 2.154, 13.149], [9.728, 3.36, 5.885], [8.888, 9.847, 10.427], [5.804, 0.614, 16.291], [7.892, 8.933, 8.242], [3.705, 8.821, 10.59], [4.562, 0.267, 6.314], [6.863, 2.815, 7.38], [6.489, 6.681, 11.323], [5.236, 0.325, 10.713], [7.095, 1.806, 11.695], [7.198, 5.304, 11.026], [1.737, 2.535, 5.98], [1.404, 1.349, 7.057], [3.181, 6.99, 6.56], [0.633, 6.351, 9.825], [0.522, 5.616, 8.389], [4.098, 9.515, 7.181], [8.698, 7.489, 13.209], [6.348, 7.479, 9.869], [2.936, 9.624, 8.332], [5.341, 8.984, 8.07], [10.031, 4.957, 6.01], [0.419, 1.331, 12.192], [1.696, 6.51, 6.158], [1.099, 0.784, 10.859], [4.416, 4.476, 14.739], [2.833, 4.375, 12.405], [3.284, 7.019, 8.194], [5.412, 4.876, 8.066], [6.221, 5.922, 19.097], [0.527, 1.638, 9.574], [5.046, 6.631, 12.061], [1.871, 3.975, 6.749], [7.409, 3.07, 13.917], [6.883, 3.196, 5.785], [1.364, 5.09, 12.535], [3.864, 10.325, 11.316], [3.531, 8.483, 6.058], [2.72, 0.885, 10.899], [0.426, 2.668, 5.025], [3.832, 3.661, 13.48], [5.512, 3.273, 8.18], [0.095, 1.511, 8.012], [9.937, 7.444, 9.932], [9.929, 8.274, 12.396], [0.68, 5.224, 11.001], [0.871, 9.664, 10.658], [6.562, 4.777, 5.655], [4.888, 6.352, 18.236], [8.024, 1.148, 18.052], [8.378, 10.266, 8.952], [9.449, 0.382, 7.914], [4.343, 6.039, 5.98], [8.344, 2.953, 5.177], [6.28, 1.457, 10.345], [5.576, 2.757, 9.693], [5.033, 3.008, 12.625], [0.892, 5.282, 6.85], [4.426, 1.811, 5.938], [4.299, 2.592, 7.361], [5.72, 2.302, 5.09], [7.941, 1.948, 23.277], [1.128, 2.93, 19.611], [2.688, 0.804, 23.697], [0.912, 8.472, 19.563], [4.44, 1.954, 23.277], [4.408, 9.344, 18.059], [4.737, 9.866, 14.924], [2.685, 6.058, 23.705], [0.938, 3.208, 21.698], [9.688, 8.498, 23.646], [2.569, 7.108, 19.366], [6.208, 9.611, 20.048], [4.398, 2.818, 19.57], [6.193, 0.804, 23.7], [2.807, 4.292, 20.081], [2.722, 6.155, 16.47], [6.249, 1.89, 19.689], [6.214, 0.222, 18.217], [9.65, 9.483, 20.083], [0.936, 5.733, 21.89], [4.436, 7.208, 23.274], [9.707, 1.855, 17.319], [9.689, 9.865, 22.168], [8.06, 2.798, 19.611], [8.039, 8.241, 19.619], [6.197, 4.461, 19.828], [9.648, 5.393, 18.235], [9.867, 1.952, 19.567], [9.686, 6.056, 23.707], [0.938, 1.951, 23.278], [6.19, 9.869, 22.172], [5.875, 8.38, 15.567], [6.188, 6.06, 23.704], [1.189, 1.712, 17.757], [8.938, 5.901, 13.433], [6.174, 7.126, 20.181], [7.941, 0.483, 21.879], [6.188, 3.246, 23.652], [9.689, 3.242, 23.66], [2.687, 9.872, 22.168], [2.685, 8.499, 23.64], [0.937, 8.459, 21.687], [7.939, 7.205, 23.277], [0.937, 0.486, 21.882], [9.688, 4.615, 22.185], [7.948, 3.206, 21.698], [6.184, 8.5, 23.646], [1.215, 9.332, 17.817], [4.439, 8.46, 21.688], [4.061, 3.801, 17.788], [2.864, 5.421, 18.217], [2.705, 9.592, 20.023], [0.989, 4.504, 18.226], [2.691, 0.22, 18.101], [9.923, 7.173, 19.137], [7.943, 8.455, 21.69], [4.437, 5.732, 21.891], [3.195, 0.329, 16.029], [4.442, 0.486, 21.884], [6.188, 4.62, 22.182], [2.69, 3.245, 23.652], [4.418, 1.384, 18.144], [8.69, 3.605, 17.714], [5.716, 0.849, 13.84], [0.936, 7.207, 23.274], [2.679, 1.719, 19.807], [4.369, 8.188, 19.607], [9.687, 0.799, 23.698], [7.394, 7.71, 12.27], [7.94, 5.732, 21.89], [2.685, 4.618, 22.181], [4.44, 3.208, 21.695], [9.479, 4.428, 20.089], [8.881, 3.765, 11.471], [4.368, 2.269, 16.124], [0.425, 4.062, 13.356], [0.926, 2.169, 14.023], [3.79, 9.847, 12.844], [2.992, 2.488, 14.305], [7.528, 9.018, 17.911], [6.794, 5.744, 15.715], [1.618, 6.551, 13.116], [7.691, 7.585, 16.27], [9.55, 6.026, 16.378], [9.892, 2.3, 15.453], [8.402, 4.609, 15.036], [0.997, 7.744, 15.416], [3.372, 7.65, 12.539], [7.658, 6.278, 18.421], [4.71, 6.453, 15.58], [3.574, 8.055, 14.593]]}, "run_times": ["melt and quench of 2 cells with the learned potential PET-MAD, 64 runs (163 atoms): 3,443 to 9,035 s each on 4 vCPUs (AMD EPYC, Intel Xeon).", "r²SCAN relaxation in VASP, 128 runs (163 atoms): 1,469 to 5,126 s each on 16 vCPUs (AMD EPYC, Intel Xeon).", "HSE06 single point in VASP, 4 runs (163 atoms): 1,320 to 2,649 s each on 16 vCPUs (AMD EPYC, Intel Xeon)."]}